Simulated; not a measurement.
{"formula": "Cs2IrAgH6", "space_group": "P-3m1", "property": "orbital make-up of the electronic states", "method": {"name": "r²SCAN, with Löwdin's projections of the states", "program": "our DFT code", "known_error": "In our tests on 61 crystals, our DFT code and VASP agreed within 0.05 eV on a centre and 1 point on a share nine times in ten, but another choice of orbitals often changes a share by 10 to 60% of itself, and typically moves a centre by 0.1 eV, or by 0.3 for an early metal's d and 0.7 for a metal's p."}, "notes": ["Our DFT code projects the states on free atoms' orbitals, made orthogonal by Löwdin's method, and our own script averages over energy, so counts and shares are approximate.", "A shell's centre is the mean energy of the middle 80% of its filled states, over all its element's atoms, and its marks are the means around their 10% and 90% points. Its count includes its share of the bonds, so a formally empty shell has one too.", "Energies are from the valence-band top, and states are counted down to −12 eV, or −17 for Cs 5p. A shell may have gaps between its marks, so its centre is a mean and needn't be a level. Weight in a distant band can pull a mark far out, and the centre too.", "The shares of the highest filled and the lowest empty state are means over any states that are degenerate with them. Those within 0.3 eV can differ, since a flatter band nearby can outweigh that state.", "The empty d shell of Cs isn't projected on, so the other atoms' shares take in part of that weight.", "These states are calculated without spin–orbit coupling, which would split Cs 5p and Ir 5d.", "The remaining notes are on the crystal's structure and ground state.", "The gap in r²SCAN is typically 20 to 30% too narrow, by our tests.", "With spin–orbit coupling a gap in r²SCAN is usually too narrow, so it needn't be nearer the real one than the gap without."], "caution": "Some of these results are doubtful; see the notes after them.", "structure": {"cell": {"a": 6.249, "c": 5.359}, "sites": [["Cs", "2d", "1/3", "2/3", 0.259], ["Ir", "1a", 0, 0, 0], ["Ag", "1b", 0, 0, 0.5], ["H", "6i", 0.1301, 0.8699, 0.8289]], "relaxed_in": "r²SCAN", "starting_structure": "a calculated one from the Alexandria database"}, "values": {"filled_shells": {"Cs 5p": {"electrons_per_atom": 6.0, "centre_eV": -8.0, "lower_mark_eV": -8.3, "upper_mark_eV": -7.5}, "Ir 5d": {"electrons_per_atom": 8.1, "centre_eV": -1.47, "lower_mark_eV": -4.7, "upper_mark_eV": 0.0}, "Ag 4d": {"electrons_per_atom": 9.9, "centre_eV": -2.49, "lower_mark_eV": -3.8, "upper_mark_eV": -0.7}, "H 1s": {"electrons_per_atom": 1.3, "centre_eV": -2.76, "lower_mark_eV": -5.8, "upper_mark_eV": -0.5}}, "shares_within_0.3_eV_of_the_valence_band_top_percent": {"Ir 5d": 61, "H 1s": 18, "Ag 4d": 18, "the rest": 3}, "shares_within_0.3_eV_of_the_conduction_band_bottom_percent": {"H 1s": 23, "Ir 5d": 18, "the rest": 58}, "shares_of_the_highest_filled_state_percent": {"Ir 5d": 85, "Ag 4d": 13, "the rest": 2}, "shares_of_the_lowest_empty_state_percent": {"H 1s": 18, "Ir 5d": 17, "Ag 4d": 1, "the rest": 65}}, "ground_state": {"method": "r²SCAN", "program": "our DFT code", "energy_above_hull_meV_per_atom": 7, "magnetic_order": "none"}, "notes_on_the_results": {"notes": ["The highest energy at which Cs 5p holds most of the states is −7.68 eV, and the next band begins 1.25 eV above that.", "The rest of the states lies in shells that aren't named, such as most elements' outer s, or in no orbital, as between the atoms. At the conduction-band bottom it is so large that the named shells are a poor description. Most metals' empty p shells aren't projected on, so their neighbours' counts and shares take in part of that weight."]}, "run_times": {"this_property": ["Our DFT code, r²SCAN single point with density of states (10 atoms, 5×5×5 k-mesh, 1,100-point k-mesh for the density of states): 5 s on 16 vCPUs (AMD EPYC)."]}}